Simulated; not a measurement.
{"formula": "Ag2V4O11", "space_group": "C2/m", "property": "point defect", "of": {"defect": "Si on V's site", "site": ["V", "4i", 0.3663, 0, 0.5776]}, "method": {"name": "r²SCAN supercell at one k-point, searched from several starting structures in PBEsol, relaxed in VASP, given its energies by single points in our DFT code, corrected for its size, and set against HSE06's band edges", "program": "VASP 6.6.1 for the supercells' structures, with our DFT code for their energies, our DFT code for the band edges and the permittivity, and pydefect 0.10.1 for the correction", "known_error": "Twenty-four acceptors' levels were 0.26 eV from measured ones on average, and mostly too deep; formation energies were 0.5 eV off for Schottky and Frenkel pairs, nearly all in halides, and a like calculation of neutral oxygen vacancies was 0.8 eV off. All those tests but the oxygen vacancies' had VASP's energies for the supercells, and not our DFT code's. The cells weren't relaxed again in our DFT code, which would usually change the energies only slightly."}, "notes": ["Only the nearest neighbours are listed, so longer bonds may be left out.", "The remaining notes are on the crystal's structure and ground state.", "r²SCAN puts Cu's and Ag's filled d levels too high, so such a compound's gap is typically 0.8 to 1.5 eV too narrow, and can close."], "caution": "Some of these results are doubtful; see the notes after them.", "structure": {"cell": {"a": 15.271, "b": 3.542, "c": 9.449, "beta": 127.24}, "sites": [["Ag", "4i", 0.1172, 0, 0.7261], ["V", "4i", 0.1461, 0, 0.15], ["V", "4i", 0.3663, 0, 0.5776], ["O", "2a", 0, 0, 0], ["O", "4i", 0.1652, 0, 0.4092], ["O", "4i", 0.1782, 0, 0.0172], ["O", "4i", 0.3187, 0, 0.3584], ["O", "4i", 0.3465, 0, 0.7819], ["O", "4i", 0.5005, 0, 0.3119]], "relaxed_in": "r²SCAN", "starting_structure": "a measured one from the Crystallography Open Database"}, "values": {"host_band_gap_eV": 1.9, "stable_charges": null, "transition_levels": [{"charges": "+2/0", "above_valence_band_eV": null, "below_conduction_band_eV": null}, {"charges": "0/-1", "above_valence_band_eV": null, "below_conduction_band_eV": null}], "formation_energy_with_fermi_level_at_valence_band_top_eV": {"+2": null, "+1": null, "0": null, "-1": 3.41}, "formation_energy_with_fermi_level_in_mid_gap_eV": null, "growth_for_these_energies": {"chemical_potentials_from_elements_at_0_K_eV": {"Si": -6.95, "V": -6.1}, "in_equilibrium_with": ["elemental Ag", "solid AgV₃O₈ from the Materials Project", "solid AgVO₃ from the Materials Project", "solid SiO₂ from the Materials Project"]}, "unpaired_electrons": {"+2": 1, "0": 1, "-1": 0}}, "ground_state": {"method": "r²SCAN", "program": "our DFT code", "energy_above_hull_meV_per_atom": 4, "magnetic_order": "none"}, "notes_on_the_results": {"notes": ["Charges from +3 to −1 were calculated, in a supercell of 102 atoms whose images lie 10.1 Å apart. There, at one mean-value k-point, away from Γ, VASP relaxed 17 defect structures with PBEsol, and then, with r²SCAN, the best at each charge that the defect held. A relaxation stops, often at its first step in the second functional, once it is predicted to gain under 4 meV more in the first or 8 meV in the second, and that gain is counted. One that runs out of steps may have up to 50 meV left. The size correction (after Kumagai and Oba) uses a static permittivity of 10 to 51 by axis. Of two sites it is on the one that is lowest at a charge of −1, by 0.25 eV in PBEsol. Its other charges were started only there, and on another site its levels may differ.", "Aligned by the mean electrostatic potential, HSE06's valence-band top lies 0.69 eV below r²SCAN's, and its conduction-band bottom 0.43 eV above r²SCAN's, whose gap is 0.78 eV with the supercell's settings. Unless it is said below, a deep level stays put while those edges move, so its depth changes by that edge's shift.", "The formation energies and levels are from single points in our DFT code with r²SCAN, at the same k-point, on the structures that VASP relaxed: the perfect cell's and the defect's at charges of +3, +2, +1, 0 and −1. The elements' energies are our DFT code's too, as the chemical potentials are. The structures, the spins, the orbitals that decide which states count and the relaxation that follows a capture are VASP's. So are r²SCAN's own gap and band edges above.", "At a charge of −1, it has 5 O at 1.61 to 1.85 Å, where V had 4 O at 1.63 to 1.86 Å. At a charge of 0, with one unpaired electron and 70% of the atoms' spin on one O and two Ag, it has 5 O at 1.66 to 1.84 Å, where V had 4 O at 1.63 to 1.86 Å. At a charge of +2, with one unpaired electron and 64% of the atoms' spin on two O and four Ag, it has 6 O at 1.73 to 1.82 Å, where V had 4 O at 1.63 to 1.86 Å, and lies 0.5 Å off the site, and one O atom has moved 0.8 Å off its site, and two O have formed a bond of 1.51 Å.", "By these energies the crystal can't form from O₂ at 1000 K and 1 bar (−1.10 eV for O), so, of the growths that its competing phases allow, the one that needs the least of that gas is taken, whether or not it is the best. These energies put the crystal 4 meV per atom above its competing phases of other formulas, which is within the functional's error, so it is taken as level with them, which narrows the chemical potentials' range or fixes them.", "The following capture's numbers are only for information, and aren't settled, since the energy of one of its two charges isn't. At a charge of −1 the defect can capture a hole from the valence-band top, which frees 1.06 eV. The energy that the atoms then give to phonons is uncertain, since before they move the captured carrier may lie partly in a band, so it isn't given, and nor is what follows from it. Any error in HSE06's gap passes into these energies. The hole is taken from its band's edge, though by this method it first traps itself in this crystal, by 0.36 eV, which would lower the zero-phonon line by as much.", "Not every starting structure settled in the search for a distortion that traps a hole at a charge of −1, so a lower state at a charge of 0 may have been missed.", "This method gives each carrier all of its band edge's move from r²SCAN to HSE06, or none of it, though a carrier may really take a part. Carriers that several atoms near the defect share are given none, which may leave the calculated state too low at a charge of +2 and 0. Carriers in a wide orbital are given all of it, which raises the calculated state by 1.4 eV at a charge of +3, and may be too much. So the energy at a charge of +3, +2 or 0 turns on that, and isn't settled. That leaves the list of stable charges and the levels (+2/0) and (0/−1) unsettled.", "These further numbers aren't settled. At a charge of 0 the search for a trapped hole found one that is bound by 0.81 eV, but its level reached the gap's other edge, where this method can't follow it. The distortion that traps the hole costs 0.28 eV, so that its light would peak at 0.81 eV.", "These numbers aren't settled, and are only for information. With the Fermi level at the valence-band top, the formation energy came out at 1.99 eV at a charge of +3, 1.05 eV at +2 and 2.35 eV at 0. In mid-gap the formation energy came out at 2.35 eV.", "With two or more holes, this defect may have a lower structure than the search found, since two O atoms can then bond, and not every pair was tried. So the values that this is likeliest to change aren't given, and the others are for the structures that were found."]}, "run_times": {"this_property": ["Our DFT code, r²SCAN single point (17 atoms, 48 k-points): 9 s on 4 vCPUs (AMD EPYC).", "Our DFT code, HSE06 single point with band energies (17 atoms, 81 k-points, bands at 8 k-points): 3.9 min on 16 vCPUs (AMD EPYC).", "Our DFT code, r²SCAN single point with band energies (17 atoms, 108 k-points, bands at 4 k-points): 21 s on 4 vCPUs (AMD EPYC).", "Our DFT code, r²SCAN DFPT Γ-point phonons, permittivity and Born charges with their ground state (17 atoms, 120 k-points, further k-points of its own for the field's response): 73 s on 16 vCPUs (AMD EPYC).", "pydefect, finite-size charge corrections, 27 runs: 2 to 4 s each on 4 vCPUs (AMD EPYC), summing to 81 s.", "Our DFT code, r²SCAN single point, 6 runs (102 atoms, 1 k-point): from 44 s to 5.3 min (spin-polarised, charged cell) on 4 vCPUs (Intel Xeon), summing to 14 min.", "Its runs, timed or not, include those on the perfect crystal, and any on an element, but not those behind its hull of competing phases."]}}